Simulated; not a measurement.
{"step": "AlHCl2* → AlHCl* + Cl*", "face": "Al₃Sc(111)", "about": "Part of a network of reactions for the thermal atomic layer deposition of Al3Sc on itself. The slab was cut from the crystal at rev-vdW-DF2's lattice (a = 4.094 Å), and is 7.3 Å thick, with its lowest 50% of atoms held and Al and Sc outermost. In rev-vdW-DF2 it had the lowest surface energy of 9 endings of 5 low-index faces that aren't polar, each in its smallest cell, at chemical potentials midway between those of the film's equilibria with its two neighbouring solids. In rev-vdW-DF2's tests of this slab with Cl, CO and an adatom, a finer k-mesh than the energies' moved an energy of adsorption by up to 0.03 eV (2.3%), a wider cell (where the site was the same) by 0.04 eV (2.8%), and more held layers by 0.11 eV (7.6%), where the percentages are of those energies' mean size.", "method": "Plane-wave PAW DFT in our DFT code. rev-vdW-DF2 made the structures and vibrations, from starts that learned potentials proposed, and r²SCAN+rVV10, optB88-vdW and RPBE are single points on those structures. optB88-vdW is close kin to rev-vdW-DF2, so their agreement shows little, and RPBE has no dispersion, so it binds large fragments too weakly. A star marks what is adsorbed. Each fragment is alone in its cell on a clean face, where a film that grows is crowded and rough. Energies are electronic, with no zero-point energy unless they say so. The slab is Al48Sc16, with its lowest 32 atoms held, in a cell of 1.16 nm² by 25 Å, with a dipole correction. Its k-mesh is 2×2 shifted for structures and 3×3 shifted for energies, which are extrapolated from a Gaussian smearing of 0.2 eV. Each energy had a search for lower electronic states. rev-vdW-DF2's also tested for a magnet, and the other methods have spin only where it found one. Wavenumbers are with the slab held still, so by the reduced mass the stretch of a bond to one of its atoms is too low, by up to about half where that atom is much the lighter. Reactants and products are each at their lowest found, and apart, from runs that aren't among those timed here. Free molecules and solids were relaxed in rev-vdW-DF2 too, in cells and meshes of their own, and each method has one cutoff for them and the slab. Atoms count as bonded within 1.22 times the sum of their covalent radii plus 0.1 Å, and hollows of different stacking aren't told apart.", "search": "The learned potential PET-MAD began 18 scans and 40 guesses with the bonds half made, and refined the lowest, which it also tried at 24 other places. Another learned potential climbed from 32 copies of the lowest tops. DFT tried 3 of the lowest paths, and a lower one may exist. Moves between sites and conformers are taken to be faster than the step. One calculator jumped between all these structures, which is the likely cause of any warning on its trajectory's energy.", "known_errors": ["Against 15 barriers of small molecules on Ru, Rh, Ir and NiAl, derived from measurements (three are those of functionals that match molecular beams, one of them RPBE), the mean absolute error was 0.41 eV (46% of the mean size) in rev-vdW-DF2, 0.50 (55%) in r²SCAN+rVV10, 0.35 (39%) in optB88-vdW and 0.16 (18%) in RPBE. On average rev-vdW-DF2 put the 7 from the gas 0.56 eV (77%) too low, the 5 splittings on the surface 0.29 eV (31%) too low and the 3 recombinations 0.28 eV (22%) too high. In rev-vdW-DF2, 29 differences between them of over 0.2 eV (0.87 on average) were 58% off, and 86% had the right sign. So rev-vdW-DF2 missed our pass mark (0.2 eV and 25%, with differences under 50% off and 85% right in sign). RPBE met it. Trends between faces are barely tested. No measured case had a halogen, a precursor or a large ligand, or was on Mo or a silicide.", "In all 26 whole reactions that were checked against tabulated enthalpies (of metal halides, carbonyls and RuO₄), all four methods put the way from the gaseous precursor to the film too far uphill, by a mean 1.6 to 1.9 eV a molecule (47% to 57% of the mean size). Their spread doesn't show this error, and how it's shared among the steps is unknown.", "A random 162 steps were searched again on PET-MAD alone, about three times as hard and from another seed. In rev-vdW-DF2 its top was over 0.1 eV lower (about 14% of a typical barrier) in 24, and that much higher in 11. Only 10 of the lower ones were converged saddles that lead to the products, and those were at most 0.5 eV lower.", "As a test of the program alone, VASP made r²SCAN+rVV10 single points on the same structures for 1099 steps of smaller fragments without spin. Its barriers differed from our DFT code's by a mean 0.004 eV (0.6% of their mean size), and by at most 0.03."], "outcome": "The top is a saddle that was converged on DFT's forces, with a negative curvature along its mode. DFT relaxations from its two sides gave the structures before and after it. Those could stop at 0.05 eV/Å, so either may be a shelf and no true minimum.", "top_above_the_reactants_eV": {"rev-vdW-DF2": 0.05, "r²SCAN+rVV10": 0.04, "optB88-vdW": 0.07, "RPBE": 0.1, "range": "0.06 eV, of values near zero (0.03 eV without RPBE)"}, "top_above_the_free_molecule_eV": {"rev-vdW-DF2": -1.65, "r²SCAN+rVV10": -1.75, "optB88-vdW": -1.66, "RPBE": -0.93, "range": "0.82 eV, 55% of their mean size (0.10 eV without RPBE)", "signs": "agree"}, "reaction_energy_eV": {"rev-vdW-DF2": -0.3, "r²SCAN+rVV10": -0.33, "optB88-vdW": -0.28, "RPBE": -0.22, "range": "0.11 eV, 39% of their mean size (0.05 eV without RPBE)", "signs": "agree"}, "rates": {"about": "By transition-state theory, at kT/h over the highest in free energy of the top and the two sides, with no tunnelling, diffusion or count of equivalent paths. Where two fragments meet, a constant is per site, and is to be multiplied by both coverages. The adsorbate's atoms vibrate harmonically on a rigid slab, with imaginary modes and those under 50 cm⁻¹ raised to that, which understates the entropy of what is loosely bound.", "°C": [200, 300, 400], "forward": {"rev-vdW-DF2_zero_point_change_to_the_top_eV": -0.02, "rev-vdW-DF2_prefactor_over_the_top_at_300_°C_per_s": "1.7e+12", "log10_rate_constant_per_s": {"rev-vdW-DF2": [11.9, 11.9, 12.0], "r²SCAN+rVV10": [12.0, 12.1, 12.1], "optB88-vdW": [11.7, 11.8, 11.9], "RPBE": [11.3, 11.5, 11.6], "range": [0.7, 0.6, 0.5], "range_without_RPBE": [0.3, 0.3, 0.2]}}, "backward": {"rev-vdW-DF2_zero_point_change_to_the_top_eV": -0.01, "rev-vdW-DF2_prefactor_over_the_top_at_300_°C_per_s": "1.4e+12", "log10_rate_constant_per_s": {"rev-vdW-DF2": [8.4, 9.1, 9.5], "r²SCAN+rVV10": [8.3, 9.0, 9.5], "optB88-vdW": [8.5, 9.1, 9.6], "RPBE": [8.8, 9.4, 9.8], "range": [0.5, 0.4, 0.3], "range_without_RPBE": [0.2, 0.1, 0.1]}}, "from_the_gas": {"about": "Of an ideal gas that is trapped at every collision, and then either leaves or takes this step, on 15 sites a nm².", "collisions_per_site_and_s_at_10_Pa": [8100.0, 7400.0, 6800.0], "log10_chance_per_collision": {"rev-vdW-DF2": [0.0, 0.0, 0.0], "r²SCAN+rVV10": [0.0, 0.0, 0.0], "optB88-vdW": [0.0, 0.0, 0.0], "RPBE": [0.0, 0.0, 0.0], "range": [0.0, 0.0, 0.0], "range_without_RPBE": [0.0, 0.0, 0.0]}}}, "in_rev-vdW-DF2": {"apart": {"AlHCl2*": "Al to 2 Al and 1 Sc; Cl to 1 Al; H to 1 Sc", "AlHCl*": "Al to 2 Al and 1 Sc; H to 1 Sc", "Cl*": "Cl to 1 Al and 1 Sc"}, "along_the_path": {"before": {"eV_against_the_top_on_the_structures_mesh": -0.08, "parting_Al1–Cl3_Å": 2.24, "bonded": "Al to 2 Al and 1 Sc; Cl to 1 Al; H to 1 Sc"}, "top": {"eV_against_the_top_on_the_structures_mesh": 0.0, "parting_Al1–Cl3_Å": 2.39, "bonded": "Al to 2 Al and 1 Sc; Cl to 1 Al and 1 Sc; H to 1 Sc"}, "after": {"eV_against_the_top_on_the_structures_mesh": -0.32, "parting_Al1–Cl3_Å": 4.36, "bonded": "Al to 2 Al and 1 Sc; Cl to 2 Al and 1 Sc; H to 1 Sc"}}, "at_the_top": {"bonds_to_the_slab_Å": {"Al1–Al(s)": [2.66, 2.93], "Al1–Sc(s)": [2.83], "Cl3–Al(s)": [2.6], "Cl3–Sc(s)": [3.07], "H4–Sc(s)": [2.07]}, "own_bonds_Å": {"Al1–Cl2": 2.12, "Al1–Cl3": 2.39, "Al1–H4": 1.68}, "bader_charge_e": -0.9, "bader_charges_e": {"Al1": 1.49, "Cl2": -0.81, "Cl3": -0.85, "H4": -0.73}, "work_function_eV": {"clean": 4.43, "with_it": 5.02}, "d_band_centre_of_the_bonded_atoms_when_clean_eV": 1.95, "largest_move_of_a_slab_atom_Å": 0.21, "wavenumbers_cm-1": "2i 47 69 94 114 152 207 247 454 510 1016 1469", "structure_Å": "Al1 0.00 0.00 2.10; Cl2 -1.01 -0.32 3.93; Cl3 1.78 -1.60 2.21; H4 0.52 1.58 1.92; Sc(s) 0.18 1.75 -0.12; Al(s) -1.31 -0.77 -0.08; Al(s) 1.70 -0.64 -0.20; Sc(s) 3.02 -3.21 -0.08"}}, "notes": ["No barrier was sought between the gas and its adsorbed state."], "run_times": ["a search for a fragment's poses with the learned potential PET-MAD (68 atoms): 440 s on 16 vCPUs (AMD EPYC).", "a search for a step's saddles with the learned potential PET-MAD (68 atoms): 384 s on 16 vCPUs (AMD EPYC).", "rev-vdW-DF2 search for a saddle and its ends in our DFT code, with the learned potential PET-MAD choosing the steps (68 atoms): 648 s on 16 vCPUs (AMD EPYC).", "rev-vdW-DF2 relaxation of a slab in our DFT code (64 atoms): 17 s on 16 vCPUs (AMD EPYC).", "rev-vdW-DF2 single point on a slab in our DFT code, with a search for lower electronic states, 3 runs (64 to 68 atoms): 14 to 174 s each on 16 vCPUs (AMD EPYC).", "r²SCAN+rVV10 single point on a slab in our DFT code, with a search for lower electronic states, 2 runs (64 to 68 atoms): 59 to 101 s each on 16 vCPUs (AMD EPYC).", "optB88-vdW single point on a slab in our DFT code, with a search for lower electronic states, 2 runs (64 to 68 atoms): 23 to 48 s each on 16 vCPUs (AMD EPYC).", "RPBE single point on a slab in our DFT code, with a search for lower electronic states, 2 runs (64 to 68 atoms): 12 to 27 s each on 16 vCPUs (AMD EPYC).", "searches for saddles and their ends with a learned potential, and not DFT (68 atoms): 16 s on one shared H100.", "rev-vdW-DF2 force constants of an adsorbate by finite differences in our DFT code (68 atoms): 310 s on 16 vCPUs (AMD EPYC)."]}